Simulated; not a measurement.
{"formula": "InS", "space_group": "Pnnm", "property": "core-level shift in X-ray photoemission", "of": {"line": "S 2p", "reference": "2H-TaS₂, in space group 194"}, "method": {"name": "r²SCAN without spin–orbit coupling, with a core electron taken out of one atom in a supercell of 32 atoms, and the valence electrons relaxed (ΔSCF). Our own script subtracts the reference crystal's result", "program": "VASP 6.6.1, with our DFT code and pydefect 0.10.1 for a charged supercell's images", "known_error": "In our tests on 31 lines of mostly covalent crystals with a gap and no oxygen or halogen, it missed the measured shifts by 0.3 eV on average, usually too high, and by about 0.9 in diamond, AlN and ZnS, while in ionic oxides most shifts were about 1 eV too high."}, "notes": ["The hole leaves the supercell charged. The screening part includes a correction of +0.29 eV for its periodic images, with the electrons' permittivity of 6.8 to 9.5 that our DFT code gives in r²SCAN.", "Counted from the valence band's top, as the known error's measurements of such crystals are too, a shift tells as much of that top as of the atom's charge. Counted from the Fermi level, as most spectra are, the line would lie higher by up to that top's real distance from the conduction band. The top is r²SCAN's, whose error differs between kinds of state, so a small shift between two crystals with unlike tops may be the functional's.", "A positive shift is a higher binding energy than the reference's. The initial-state part is from the level's depth in the ground state, and the screening part is positive where the hole is screened less well than in the reference. Satellites, vibrations and surfaces are left out.", "The level's depth is from the crystal's own cell, and the screening part from two runs of the supercell with the same settings, with the hole and without. There the hole's atom is a species of its own, and the others may have softer PAW files.", "The reference was calculated at its measured structure.", "The remaining notes are on the crystal's structure and ground state.", "The gap in r²SCAN is typically 20 to 30% too narrow, by our tests."], "caution": "The crystal's structure or ground state is in some doubt; see the notes after the results.", "structure": {"cell": {"a": 4.703, "b": 10.658, "c": 3.964}, "sites": [["In", "4g", 0.124, 0.1194, 0], ["S", "4g", 0.0417, 0.6552, 0]], "relaxed_in": "r²SCAN", "starting_structure": "a measured one from the Crystallography Open Database"}, "values": {"binding_energy_from_the_valence_band_top_eV": 160.66, "binding_energy_shift_eV": -0.15, "initial_state_part_eV": -0.45, "screening_part_eV": 0.3, "counted_from": "the valence band's top", "reference_counted_from": "the Fermi level"}, "ground_state": {"method": "r²SCAN", "program": "our DFT code", "energy_above_hull_meV_per_atom": 0, "magnetic_order": "none"}, "notes_on_the_results": {"notes": ["The remaining notes are on the crystal's structure and ground state.", "Its volume ends 7% larger than in the measured structure from which it began, which is beyond the usual error."]}, "run_times": {"this_property": ["Our DFT code, r²SCAN DFPT permittivity and Born charges with their ground state (8 atoms, 100 k-points, further k-points of its own for the field's response): 18 s on 16 vCPUs (AMD EPYC).", "pydefect, image-charge correction: 2 s on 4 vCPUs (Intel Xeon).", "Its runs, timed or not, include those on its reference."]}}